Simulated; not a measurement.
{"formula": "Na2Ni(CO3)2", "space_group": "R-3", "property": "effective masses", "method": {"name": "r²SCAN+U without spin–orbit coupling or phonons, as the bare bands' conductivity masses, averaged over each edge's carriers at 300 K", "program": "The DFT code and BoltzTraP2 26.3.1"}, "notes": ["A carrier's mass is the harmonic mean over directions.", "The distance to the next band is the least at one k-point, among the states within 0.1 eV of the edge.", "The masses are averaged over magnetic domains.", "The moments are held in their order, which a real crystal may have lost at 300 K. Another order, even of nearly the same energy, can halve or double a heavy mass.", "These masses can depend strongly on the U, and with the same U two codes differed by a quarter in one of our tests. Real carriers in such a crystal may hop as small polarons, which are left out.", "The remaining notes are on the crystal's structure and ground state.", "In our tests on oxides of divalent Mn or Ni, the gap in r²SCAN with a U was mostly too narrow, by up to 1.8 eV.", "r²SCAN+U can choose the wrong magnetic order, or give one to a crystal that really has none."], "caution": "Some of these results are doubtful; see the notes after them.", "values": {"electron_mass_mₑ": 4.3, "electron_masses_by_direction_mₑ": {"in the ab plane": 3.7, "along c": 6.4}, "electron_density_of_states_mass_mₑ": 5.4, "effective_density_of_conduction_states_at_300_K_per_cm3": 3.1e+20, "distance_to_the_next_conduction_band_of_its_spin_eV": 0.19, "hole_mass_mₑ": 4.5, "hole_masses_by_direction_mₑ": {"in the ab plane": 3.5, "along c": 10}, "hole_density_of_states_mass_mₑ": 5.1, "effective_density_of_valence_states_at_300_K_per_cm3": 2.9e+20, "distance_to_the_next_valence_band_of_its_spin_eV": 0.05}, "structure": {"cell": {"a": 4.895, "c": 16.17}, "sites": [["Na", "6c", 0, 0, 0.1931], ["Ni", "3a", 0, 0, 0], ["C", "6c", 0, 0, 0.408], ["O", "18f", 0.0458, 0.4381, 0.2566]], "relaxed_in": "r²SCAN+U (U = 2.4 eV on Ni)", "starting_structure": "a calculated one from the Alexandria database"}, "ground_state": {"method": "r²SCAN+U", "program": "dft", "energy_above_hull_meV_per_atom": 6, "magnetic_order": "antiferromagnetic"}, "notes_on_the_results": {"notes": ["The magnetic cell is twice as large as the crystal's primitive cell. That folds the bands, so the next band can be the same one, brought from another wavevector."], "on_the_method": {"known_error": "We have no test on magnets or on bands as narrow as its electrons' and holes', whose masses depend strongly on the functional and the U, and whose real carriers often hop as small polarons."}}, "run_times": {"this_property": ["r²SCAN+U single point with band energies, 5 runs (22 atoms, 216 k-points, spin-polarised): from 15 s (bands at 14 k-points) to 1.8 min (bands at 320 k-points) on 16 vCPUs, summing to 4.6 min.", "BoltzTraP2, band interpolation and Boltzmann transport (22 atoms, 12 bands, 404 irreducible k-points): 9 s on 4 vCPUs (AMD EPYC).", "Together these used 74 vCPU-minutes."]}}